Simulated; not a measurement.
{"formula": "Y2CoZn16", "space_group": "R3m", "property": "orbital make-up of the electronic states", "method": {"name": "r²SCAN, with Löwdin's projections of the states", "program": "our DFT code", "known_error": "In our tests on 61 crystals, our DFT code and VASP agreed within 0.05 eV on a centre and 1 point on a share nine times in ten, but another choice of orbitals often changes a share by 10 to 60% of itself, and typically moves a centre by 0.1 eV, or by 0.3 for an early metal's d and 0.7 for a metal's p."}, "notes": ["Our DFT code projects the states on free atoms' orbitals, made orthogonal by Löwdin's method, and our own script averages over energy, so counts and shares are approximate.", "A shell's centre is the mean energy of the middle 80% of its filled states, over all its element's atoms, and its marks are the means around their 10% and 90% points. Its count includes its share of the bonds, so a formally empty shell has one too.", "In our tests against measurement (in arXiv:1505.05245 and arXiv:2007.11150), r²SCAN put the d states of Zn and Cd 1.6 to 3.2 eV too high.", "Energies are from the Fermi level, and states are counted down to −12 eV, or −17 for Y 4d and Zn 3d. A shell may have gaps between its marks, so its centre is a mean and needn't be a level. Weight in a distant band can pull a mark far out, and the centre too.", "Densities of states are of both spins, and are converged to about 5%, except beside narrow peaks and in dips. Those at the Fermi level are averaged over about 0.1 eV, so beside a steep edge they take in its tail.", "The d shell of Y is wide enough to take in part of the neighbours' states, so its weight in the filled states and at the Fermi level can be too high.", "The remaining notes are on the crystal's structure and ground state.", "r²SCAN puts the magnetic metals Cr, Fe and Co too low in energy beside many of their compounds, so one that has been made can seem unstable, most of all where that element is among its competing phases.", "r²SCAN can give a metal moments that are too large, or that the real one lacks, and can choose the wrong order."], "caution": "Some of these results are doubtful; see the notes after them.", "structure": {"cell": {"a": 8.831, "c": 12.926}, "sites": [["Y", "3a", 0, 0, 0], ["Y", "3a", 0, 0, 0.3318], ["Co", "3a", 0, 0, 0.5668], ["Zn", "3a", 0, 0, 0.7625], ["Zn", "9b", 0.1613, 0.8387, 0.4959], ["Zn", "9b", 0.1641, 0.8359, 0.1484], ["Zn", "9b", 0.171, 0.829, 0.8447], ["Zn", "18c", 0.0428, 0.3759, 0.329]], "relaxed_in": "r²SCAN", "starting_structure": "a calculated one from the Alexandria database"}, "values": {"filled_shells": {"Y 4d": {"electrons_per_atom": 3.0, "centre_eV": -2.05, "lower_mark_eV": -6.6, "upper_mark_eV": -0.3}, "Co 3d": {"electrons_per_atom": 8.0, "centre_eV": -2.01, "lower_mark_eV": -3.5, "upper_mark_eV": -0.5}, "Zn 3d": {"electrons_per_atom": 10.0, "centre_eV": -7.69, "lower_mark_eV": -8.4, "upper_mark_eV": -7.1}}, "states_at_the_fermi_level_per_eV_per_atom": 0.33, "mean_states_per_eV_per_atom_in_ranges_from_the_fermi_level": {"−1.5 to 0 eV": 0.44, "−0.3 to 0 eV": 0.43, "0 to 0.3 eV": 0.27, "0 to 1.5 eV": 0.25}, "shares_at_the_fermi_level_percent": {"Y 4d": 27, "Co 3d": 19, "Zn 3d": 2, "the rest": 51}, "states_at_the_fermi_level_per_eV_per_atom_of_its_element": {"Y 4d": 0.86, "Co 3d": 1.21, "Zn 3d": 0.008}}, "ground_state": {"method": "r²SCAN", "program": "our DFT code", "energy_above_hull_meV_per_atom": 26, "magnetic_order": "antiferromagnetic"}, "notes_on_the_results": {"notes": ["Within 1.5 eV of the Fermi level the density of states, per eV and atom and averaged over about 0.1 eV, is highest (0.49) at −1.40 eV. Within 1.5 eV of the Fermi level it is lowest (0.16) at +1.15 eV.", "The rest of the states lies in shells that aren't named, such as most elements' outer s, or in no orbital, as between the atoms. At the Fermi level it is so large that the named shells are a poor description. Most metals' empty p shells aren't projected on, so their neighbours' counts and shares take in part of that weight."]}, "run_times": {"this_property": ["Our DFT code, r²SCAN single point with density of states (38 atoms, 5×5×5 k-mesh, 9×9×9 k-mesh for the density of states, spin-polarised): 12 min on 16 vCPUs (AMD EPYC)."]}}